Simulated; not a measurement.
{"formula": "InGaAl2O6", "space_group": "C2/c", "property": "band gap under pressure", "method": {"name": "r²SCAN, from cells of slightly less and more volume with the shape and atoms relaxed, at 0 K", "program": "dft", "known_error": "In our tests of r²SCAN on nine mostly stiff crystals without moments, the gap's dE/d ln V was on average 1.0 eV from the measured one and its dE/dP 7 meV per GPa, though a soft crystal's error per GPa can be many times that."}, "notes": ["The remaining notes are on the crystal's structure and ground state.", "The gap of an oxide of Zn, Cd, In or tetravalent Sn in r²SCAN is often half the real one."], "values": {"gap_slope_with_pressure_meV_per_GPa": 49.2, "gap_slope_with_log_volume_eV": -6.13, "least_direct_gap_slope_with_log_volume_eV": -6.13, "hydrostatic_bulk_modulus_GPa": 125}, "structure": {"cell": {"a": 8.796, "b": 10.137, "c": 5.746, "beta": 115.26}, "sites": [["In", "4e", 0, 0.1039, 0.25], ["Ga", "4e", 0, 0.8022, 0.25], ["Al", "8f", 0.1332, 0.4234, 0.1808], ["O", "8f", 0.109, 0.252, 0.0839], ["O", "8f", 0.1161, 0.4431, 0.4733], ["O", "8f", 0.1305, 0.073, 0.6706]], "relaxed_in": "r²SCAN", "starting_structure": "a calculated one from the Alexandria database"}, "ground_state": {"method": "r²SCAN", "program": "dft", "energy_above_hull_meV_per_atom": 104, "band_gap_eV": 2.48, "magnetic_order": "none"}, "notes_on_the_results": {"notes": ["With 2% less and more volume (steps of 0.02 in ln V), and the shape and atoms relaxed, the pressure changes by +2.58 and −2.41 GPa, which is a bulk modulus of 125 GPa. Each 1% of volume changes a by 0.37%, b by 0.36% and c by 0.25%, and the angles too.", "The r²SCAN gap changes by +122 meV when squeezed and by −123 meV when stretched, so dE/d ln V is −6.13 eV and dE/dP is 49.2 meV per GPa.", "The gap stays direct, so the least direct gap has nearly the same slope."]}, "run_times": {"this_property": ["r²SCAN relaxation in a fixed cell, 7 runs (20 atoms, 175 k-points): from 14 s (2 steps) to 32 s (5 steps) on 16 vCPUs (AMD EPYC), summing to 2.7 min.", "r²SCAN single point with band energies, 3 runs (20 atoms, 36 k-points, bands at 44 k-points): 7 to 8 s each on 16 vCPUs (AMD EPYC), summing to 23 s.", "Together these used 49 vCPU-minutes."]}}